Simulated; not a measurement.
{"formula": "SrAgScSe2S", "space_group": "Cmcm", "property": "spin–orbit splittings at the band edges", "method": {"name": "r²SCAN with spin–orbit coupling", "program": "dft", "known_error": "In our tests on 11 semiconductors with no atom heavier than tellurium, r²SCAN's split-off energies were typically 5% under the measured ones (in Carrier and Wei, arXiv:cond-mat/0403409), while its gaps are usually too narrow, and its spin splittings have had only one test against measurement (Sakano et al., arXiv:1205.3005)."}, "notes": ["The bands, and so the gap, were made self-consistent with spin–orbit coupling, with no atom moved.", "The crystal has an inversion, which with time reversal keeps every level twofold, so no band's spins are split.", "Coordinates of k are in the reciprocal axes of the conventional cell.", "The remaining notes are on the crystal's structure and ground state.", "r²SCAN puts Cu's and Ag's filled d levels too high, so such a compound's gap is typically 0.6 to 1.1 eV too narrow, and can close."], "values": {"r²SCAN_gap_without_the_coupling_eV": 1.34, "r²SCAN_gap_with_the_coupling_eV": 1.3, "valence_top_at": "Γ", "conduction_bottom_at": "zone-boundary point k = (0, 1, 0)", "valence_split_off_energy_eV": 0.19, "valence_spin_splitting_meV": 0, "valence_spin_splitting_coefficient_α_eV_Å": 0, "conduction_spin_splitting_meV": 0, "conduction_spin_splitting_coefficient_α_eV_Å": 0}, "structure": {"cell": {"a": 4.052, "b": 13.466, "c": 10.151}, "sites": [["Ag", "4c", 0, 0.4721, 0.25], ["Sr", "4c", 0, 0.744, 0.25], ["Sc", "4a", 0, 0, 0], ["Se", "8f", 0, 0.3619, 0.0443], ["S", "4c", 0, 0.0802, 0.25]], "relaxed_in": "r²SCAN", "starting_structure": "a calculated one from the Open Quantum Materials Database"}, "ground_state": {"method": "r²SCAN", "program": "dft", "energy_above_hull_meV_per_atom": 68, "magnetic_order": "none"}, "notes_on_the_results": {"notes": ["Without the coupling, the valence edge at Γ has three levels within 199 meV. With it, the second pair of levels there lies 147 meV lower than the first, and the third 305 meV lower. That fits one threefold level which the crystal field has split, with a split-off energy of 189 meV, though the levels' orbitals weren't examined.", "Without the coupling, the conduction edge isn't a threefold level that lies clear of the other bands, so it gets no split-off energy."]}, "run_times": {"this_property": ["r²SCAN+SOC single point with band energies (12 atoms, 48 k-points, with a search for the band edges over many further k-points): 16 s on 16 vCPUs (AMD EPYC)."]}}